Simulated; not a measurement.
{"material": "amorphous As₄₉Se₅₁", "family": "infrared chalcogenide glasses", "design": {"base": "Se", "second": "As", "second_percent": 49, "third": null, "third_percent": 0, "fourth": null, "fourth_percent": 0}, "nominal_atomic_percent": {"As": 49.0, "Se": 51.0}, "method": "One cell of this glass, which learned potentials quenched from the melt and DFT then relaxed. One cell's values scatter about the glass's. The melts were cooled under a load, which was chosen to bring six trial glasses near their measured densities. So fast a quench leaves more disorder than a real glass has, and the composition may really crystallise or unmix. The cells were relaxed in r²SCAN+rVV10 at one k-point, without spin, first by VASP and then more tightly by our DFT code, which moved this cell's atoms by up to 0.36 Å. The density, the neighbours, the spectrum and HSE06's levels are our DFT code's, of the cells as it left them. The moduli, the formation energy and any dielectric constant are VASP's, of the cells as VASP had left them. A cell counts as relaxed if no force is over 0.15 eV/Å. A learned potential proposes how the ions follow a strain or a field, and directions in which it slides are pinned. That can leave one cell's modulus a fifth too high. The moduli are Voigt's averages, an upper bound. Neighbours are counted within 0.4 Å of the sum of their covalent radii but not across four-membered rings, and their means are over the atoms. The mean bond length averages each kind of bond's median. The formation energy is from the elements' crystals and molecules, whose runs had their own cutoff and k-meshes, with no correction. The electrons' responses are plain r²SCAN's. The spectrum is our DFT code's, of independent electrons on a 2×2×2 mesh, with the empty bands raised by HSE06's shift. Tauc's line is fitted where α is 100,000 to 400,000 per cm. The index is at 1550 nm, from that spectrum alone. The index leaves out the defects' absorption, below the Tauc gap or under 0.25 eV in r²SCAN. From that cut up to the foot of the range of Tauc's fit, or to 0.2 eV above the cut if that is higher, ε₂ is capped by a curve of Tauc's form, (1 − cut/E)², which is scaled to meet the spectrum there, so that ε₂ falls to zero with no step. That shape is a choice. The cut, and the share of ε₂ that the cap keeps, are the whole glass's. A nearly gapless cell's index can be a fifth from the others'.", "check_against_measurements": {"summary": "Against measurements on chalcogenide films and glasses, this method's mean error, and its root-mean-square error in a change, were: density 3% low and 4% (32 cases, and 1 with no value); Young's modulus 14% low and 20% (32 cases); index 7% high and 11% (18 cases); dielectric constant κ 4% high and 24% (8 cases, and 2 with no value); Tauc gap 22% low and 29% (27 cases). Over amorphous materials of all sorts, they were 1% high and 2% for 50 bond lengths, and 1% high and 13% for 53 coordination numbers. Between like materials the Tauc gap did no better than predicting no change. There were too few cases to judge dielectric constant κ. No formation energy or thermal conductivity was compared. The check didn't have the cap on the spectrum, or our DFT code's relaxation, spectra and levels, so the errors with those are untested.", "properties": {"density": {"bar": "met", "least_change_taken_as_resolved": "10%"}, "Young's modulus": {"bar": "missed, with an error in a change of 20%, against a bar of 13% and 44% for predicting no change", "least_change_taken_as_resolved": "22%"}, "refractive index": {"bar": "missed, with an error in a change of 11%, against a bar of 3.5% and 22% for predicting no change", "least_change_taken_as_resolved": "13%"}, "mean bond length": {"bar": "missed, with an error in a change of 2.7% among films, against a bar of 2% and 22% for predicting no change", "least_change_taken_as_resolved": "4%"}, "mean coordination number": {"bar": "missed, with an error in a change of 13% (15% among films), against a bar of 10% and 69% for predicting no change", "least_change_taken_as_resolved": "17%"}}, "failed": {"Tauc gap, between like materials": "an error in a change of 29%, against a bar of 9% and 24% for predicting no change"}}, "atoms_in_the_cell": {"As": 50, "Se": 52}, "density_g_per_cm3": 4.466, "youngs_modulus_gpa": null, "mean_coordination": 2.471, "mean_bond_length_angstrom": 2.437, "formation_energy_ev_per_atom": -0.009, "static_dielectric_constant": null, "refractive_index": 2.956, "tauc_gap_ev": 1.372, "bulk_modulus_gpa": null, "shear_modulus_gpa": null, "electronic_dielectric_constant": null, "hse06_gap_between_levels_at_gamma_ev": 0.818, "failures": [], "structure_from_the_learned_potential": {"cubic_cell_side_angstrom": 14.304, "positions_angstrom": {"As": [[0.26, 13.207, 0.428], [9.496, 11.244, 8.458], [6.162, 1.932, 8.95], [7.972, 3.023, 10.317], [10.15, 2.937, 3.643], [13.558, 9.668, 5.218], [6.853, 13.855, 8.994], [12.128, 5.907, 0.993], [13.175, 0.98, 0.093], [8.298, 9.787, 13.169], [8.64, 4.824, 7.774], [6.198, 10.206, 6.759], [0.954, 3.675, 12.479], [11.776, 7.245, 9.149], [1.625, 9.614, 5.936], [0.133, 6.192, 5.504], [5.38, 1.683, 0.284], [0.695, 7.755, 0.24], [13.098, 0.736, 2.591], [5.936, 7.338, 8.942], [1.454, 2.789, 4.608], [1.553, 11.221, 7.864], [2.777, 12.431, 2.886], [4.545, 9.359, 8.408], [7.16, 5.757, 6.06], [12.625, 3.057, 3.304], [3.36, 3.637, 13.239], [10.627, 11.962, 12.391], [5.973, 0.624, 3.389], [11.588, 13.546, 10.73], [4.303, 3.842, 10.954], [10.827, 1.383, 11.705], [10.824, 4.929, 6.571], [4.284, 5.915, 1.646], [14.051, 10.271, 12.661], [14.13, 13.312, 5.123], [9.532, 10.59, 1.973], [9.128, 9.762, 5.143], [2.872, 2.511, 6.687], [2.211, 0.086, 1.401], [8.106, 2.574, 6.793], [12.174, 4.271, 11.03], [6.573, 6.499, 0.856], [0.344, 2.546, 8.926], [12.92, 9.371, 8.472], [11.374, 12.266, 1.53], [5.586, 8.388, 11.831], [9.196, 5.018, 13.847], [5.6, 9.293, 2.94], [5.176, 12.489, 6.395]], "Se": [[0.396, 2.843, 0.392], [11.305, 2.448, 9.6], [1.685, 8.787, 12.628], [10.788, 9.159, 3.442], [9.991, 7.007, 0.673], [7.98, 7.863, 7.929], [1.593, 0.8, 7.786], [10.144, 13.574, 8.803], [10.997, 13.959, 3.167], [5.172, 5.633, 7.445], [10.286, 5.573, 11.312], [6.555, 4.527, 11.557], [7.958, 7.941, 11.684], [10.661, 11.143, 6.356], [3.567, 8.135, 2.191], [10.075, 13.469, 14.197], [11.256, 7.288, 6.748], [4.404, 2.199, 2.432], [5.243, 10.373, 10.469], [1.339, 7.564, 7.137], [14.132, 7.809, 3.747], [8.399, 1.248, 11.912], [8.21, 11.551, 3.732], [13.286, 6.582, 13.289], [1.988, 4.192, 8.147], [0.628, 9.927, 9.678], [10.138, 5.28, 4.293], [5.123, 12.649, 2.922], [10.16, 1.785, 5.754], [1.9, 5.129, 4.226], [7.323, 0.626, 1.426], [13.902, 11.434, 3.607], [13.533, 2.695, 5.525], [5.96, 9.9, 13.762], [3.831, 14.173, 13.968], [6.715, 3.428, 5.095], [13.434, 5.527, 9.32], [11.124, 10.154, 9.908], [4.866, 8.934, 5.235], [11.154, 3.789, 0.303], [3.397, 5.996, 13.685], [0.953, 1.681, 11.149], [8.38, 11.653, 11.6], [4.625, 1.486, 10.779], [2.258, 13.494, 5.035], [0.765, 12.478, 12.518], [13.795, 12.385, 7.334], [7.209, 7.527, 2.948], [13.788, 9.829, 0.738], [7.445, 4.35, 1.326], [4.535, 13.133, 8.622], [7.34, 13.585, 6.626]]}}, "structure_relaxed_by_dft": {"cubic_cell_side_angstrom": 14.292, "positions_angstrom": {"As": [[0.142, 13.139, 0.493], [9.51, 11.347, 8.435], [6.154, 1.672, 9.199], [7.978, 3.06, 10.345], [10.118, 2.876, 3.565], [13.512, 9.779, 5.102], [6.781, 13.564, 9.048], [12.146, 5.872, 0.905], [13.18, 1.0, 0.168], [8.621, 9.812, 13.122], [8.764, 4.889, 7.663], [5.826, 9.503, 6.991], [0.976, 3.592, 12.552], [11.546, 7.363, 8.793], [1.574, 9.611, 5.79], [14.292, 6.308, 5.148], [5.313, 1.529, 0.299], [0.608, 7.788, 0.244], [13.138, 0.77, 2.665], [6.09, 6.96, 9.174], [1.473, 2.933, 4.561], [1.61, 10.992, 7.891], [2.72, 12.359, 3.026], [4.314, 8.77, 8.82], [7.05, 5.556, 5.979], [12.6, 3.112, 3.261], [3.325, 3.537, 13.381], [10.801, 12.195, 12.35], [6.109, 0.516, 3.34], [11.608, 13.646, 10.492], [4.289, 3.409, 11.087], [11.111, 1.565, 11.489], [10.827, 5.071, 6.267], [4.329, 5.909, 1.647], [13.956, 10.217, 12.604], [14.248, 13.417, 5.321], [9.282, 10.947, 1.865], [9.064, 10.226, 5.122], [2.896, 2.719, 6.665], [2.141, 0.017, 1.516], [8.265, 2.527, 6.921], [12.197, 4.403, 10.651], [6.629, 6.453, 0.919], [0.446, 2.625, 9.055], [12.787, 9.471, 8.287], [11.316, 12.347, 1.459], [5.747, 8.392, 12.18], [9.171, 4.949, 13.816], [5.476, 9.09, 3.325], [4.999, 12.2, 6.501]], "Se": [[0.527, 2.771, 0.497], [11.212, 2.564, 9.309], [1.725, 8.924, 12.734], [10.505, 9.449, 3.346], [10.022, 6.975, 0.576], [7.712, 8.076, 7.751], [1.613, 0.959, 7.733], [9.854, 13.735, 8.864], [11.019, 13.974, 3.185], [5.289, 5.261, 7.66], [10.361, 5.659, 11.221], [6.449, 4.358, 11.688], [8.068, 7.969, 11.654], [10.737, 11.378, 6.36], [3.689, 8.22, 1.973], [10.309, 13.787, 14.094], [11.088, 7.464, 6.358], [4.454, 2.071, 2.497], [5.162, 10.159, 10.612], [1.045, 7.581, 6.941], [14.141, 8.066, 3.483], [8.749, 1.625, 12.13], [8.288, 12.085, 3.732], [13.309, 6.551, 13.178], [2.013, 4.318, 8.232], [0.521, 9.663, 9.591], [9.914, 5.25, 4.054], [5.095, 12.548, 3.132], [10.265, 1.834, 5.754], [1.889, 5.275, 4.059], [7.276, 0.377, 1.263], [13.918, 11.675, 3.659], [13.561, 2.9, 5.498], [6.358, 9.957, 13.928], [3.678, 14.03, 14.028], [6.808, 3.234, 5.17], [13.224, 5.689, 8.816], [11.173, 10.369, 9.874], [4.644, 8.161, 5.434], [11.166, 3.749, 0.263], [3.513, 5.921, 13.654], [1.265, 1.648, 11.158], [8.555, 11.747, 11.629], [4.894, 1.094, 11.175], [2.407, 13.573, 5.113], [0.417, 12.523, 12.474], [13.974, 12.42, 7.501], [7.263, 7.554, 2.979], [13.531, 9.774, 0.683], [7.5, 4.289, 1.36], [4.406, 12.927, 8.657], [7.08, 13.379, 6.617]]}}, "structure_as_vasp_had_left_it": {"cubic_cell_side_angstrom": 14.285, "positions_angstrom": {"As": [[0.126, 13.111, 0.493], [9.583, 11.354, 8.373], [6.173, 1.807, 9.092], [8.005, 3.077, 10.359], [10.093, 2.963, 3.645], [13.548, 9.724, 5.15], [6.857, 13.699, 9.004], [12.16, 5.838, 0.944], [13.112, 0.954, 0.152], [8.555, 9.737, 13.049], [8.645, 4.925, 7.744], [6.034, 9.671, 6.91], [0.923, 3.576, 12.493], [11.739, 7.337, 9.049], [1.643, 9.586, 5.789], [0.06, 6.243, 5.289], [5.285, 1.583, 0.248], [0.628, 7.736, 0.254], [13.063, 0.734, 2.659], [5.839, 7.062, 9.096], [1.442, 2.848, 4.526], [1.676, 11.083, 7.818], [2.698, 12.335, 2.981], [4.327, 9.063, 8.617], [7.083, 5.697, 5.964], [12.572, 3.086, 3.276], [3.294, 3.533, 13.316], [10.751, 12.087, 12.336], [5.993, 0.653, 3.356], [11.625, 13.6, 10.548], [4.292, 3.58, 11.03], [11.044, 1.496, 11.573], [10.811, 5.042, 6.498], [4.252, 5.896, 1.674], [13.95, 10.175, 12.61], [14.188, 13.373, 5.263], [9.36, 10.722, 1.893], [9.162, 10.082, 5.183], [2.893, 2.572, 6.603], [2.119, 0.021, 1.485], [8.162, 2.59, 6.893], [12.195, 4.344, 10.847], [6.535, 6.424, 0.862], [0.412, 2.582, 8.959], [12.933, 9.415, 8.331], [11.291, 12.277, 1.489], [5.654, 8.381, 12.073], [9.145, 4.985, 13.894], [5.538, 9.213, 3.114], [5.149, 12.277, 6.447]], "Se": [[0.452, 2.745, 0.444], [11.269, 2.538, 9.416], [1.717, 8.857, 12.712], [10.597, 9.278, 3.411], [10.042, 6.977, 0.696], [7.688, 8.042, 7.885], [1.588, 0.858, 7.71], [9.954, 13.732, 8.831], [10.935, 13.944, 3.17], [5.176, 5.407, 7.477], [10.319, 5.6, 11.274], [6.49, 4.417, 11.671], [7.982, 7.866, 11.633], [10.79, 11.42, 6.293], [3.626, 8.203, 2.023], [10.17, 13.624, 14.107], [11.161, 7.428, 6.63], [4.371, 2.195, 2.401], [5.187, 10.237, 10.553], [1.184, 7.569, 6.999], [14.098, 7.943, 3.571], [8.645, 1.489, 12.075], [8.188, 11.772, 3.712], [13.282, 6.524, 13.191], [2.026, 4.226, 8.128], [0.672, 9.787, 9.6], [10.06, 5.336, 4.23], [5.066, 12.648, 3.068], [10.217, 1.877, 5.804], [1.894, 5.2, 4.113], [7.235, 0.487, 1.332], [13.895, 11.587, 3.634], [13.534, 2.837, 5.507], [6.283, 9.936, 13.835], [3.66, 14.054, 13.983], [6.812, 3.377, 5.098], [13.398, 5.643, 9.107], [11.217, 10.328, 9.819], [4.793, 8.425, 5.318], [11.117, 3.732, 0.334], [3.415, 5.915, 13.672], [1.159, 1.622, 11.107], [8.533, 11.651, 11.518], [4.786, 1.242, 10.999], [2.351, 13.512, 5.083], [0.441, 12.476, 12.478], [13.92, 12.356, 7.441], [7.262, 7.588, 2.853], [13.56, 9.739, 0.7], [7.465, 4.306, 1.409], [4.498, 13.002, 8.584], [7.221, 13.473, 6.586]]}}, "notes_on_the_results": {"why_null": "Values of youngs_modulus_gpa, bulk_modulus_gpa, shear_modulus_gpa, electronic_dielectric_constant and static_dielectric_constant that aren't known to be sound are left out."}, "run_times": ["melt and quench on a learned NEP in LAMMPS, and an anneal on PET-MAD-S 1.6, 6 runs (98 to 102 atoms): 690 to 1,155 s each on 4 vCPUs (AMD EPYC).", "r²SCAN+rVV10 relaxation in our DFT code, 6 runs (98 to 102 atoms): 102 to 313 s each on 8 vCPUs (AMD EPYC, Intel Xeon).", "r²SCAN optical spectrum and HSE06 levels in our DFT code, 6 runs (98 to 102 atoms): 158 to 314 s each on 16 vCPUs (AMD EPYC, Intel Xeon)."]}